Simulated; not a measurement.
{"formula": "Cu2MgTiSe4", "space_group": "I-42m", "property": "band gap", "method": {"name": "HSE06, without phonons or spin–orbit coupling, but for the values that name the coupling", "program": "dft", "known_error": "In our tests on nine compounds of Cu with an early transition metal, HSE06 was usually too wide, by 0.3 eV on average, and in two such oxides of Ag it was within 0.25."}, "notes": ["Coordinates of k are in the reciprocal axes of the conventional cell."], "values": {"band_gap_eV": 1.74, "gap_type": "indirect, but nearly direct", "valence_top_at": "zone-boundary point k = (0.5, 0.5, 0)", "conduction_bottom_at": "zone-boundary point k = (0, 0, 1)", "least_direct_gap_eV": 1.76, "least_direct_gap_at": "zone-boundary point k = (0, 0, 1)", "band_gap_with_spin_orbit_eV": 1.73}, "structure": {"cell": {"a": 5.737, "c": 11.089}, "sites": [["Cu", "4d", 0, 0.5, 0.25], ["Mg", "2a", 0, 0, 0], ["Ti", "2b", 0, 0, 0.5], ["Se", "8i", 0.2377, 0.2377, 0.3691]], "relaxed_in": "r²SCAN", "starting_structure": "a calculated one from the Alexandria database"}, "ground_state": {"method": "r²SCAN", "program": "dft", "energy_above_hull_meV_per_atom": 73, "band_gap_eV": 0.87, "magnetic_order": "none"}, "notes_on_the_results": {"notes": ["The gap with spin–orbit coupling is HSE06's, less the 0.01 eV that the coupling takes from the gap in r²SCAN on this structure."]}, "run_times": {"this_property": ["HSE06 single point with band energies (8 atoms, 75 k-points, bands at 4 k-points): 27 s on 16 vCPUs (AMD EPYC).", "r²SCAN+SOC single point with band energies (8 atoms, 75 k-points, with a search for the band edges over many further k-points): 23 s on 16 vCPUs (AMD EPYC).", "Together these used 13 vCPU-minutes.", "Of these, the runs added for a study of the band edges with spin–orbit coupling (methods run: r²SCAN+SOC) used 6.1 vCPU-minutes.", "A calculation may also rest on runs that weren't added for it."]}}